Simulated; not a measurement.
{"formula": "InNbO4", "space_group": "C2/m", "property": "point defect", "of": {"defect": "In vacancy"}, "method": {"name": "r²SCAN supercell at one k-point, searched from several starting structures in PBEsol, corrected for its size, and set against HSE06's band edges", "program": "VASP 6.6.1, with our DFT code for the band edges and the permittivity, our DFT code for the search for higher spins, and pydefect 0.10.1 for the correction"}, "notes": ["Charges from +3 to −3 were calculated, in a supercell of 72 atoms whose images lie 9.9 Å apart. There, at one mean-value k-point, away from Γ, VASP relaxed 60 defect structures with PBEsol, and then, with r²SCAN, the best at each charge that the defect held. A relaxation stops, often at its first step in the second functional, once it is predicted to gain under 4 meV more in the first or 8 meV in the second, and that gain is counted. One that runs out of steps may have up to 50 meV left. The size correction (after Kumagai and Oba) uses a static permittivity of 11 to 32 by axis.", "At a charge of −1 or above, the vacancy's holes can bond the anions around it in many ways. So further starting structures brought those anions together, or moved one towards the empty site. The most promising new structures, if any, were also relaxed in r²SCAN, and count where it finds them clearly lower. A still lower one isn't ruled out.", "The remaining notes are on the crystal's structure and ground state.", "In a wide-gap oxide of Ti, V, Nb, Ta, Mo or W, the gap in r²SCAN is typically 0 to 15% below the measured edge of absorption, by our tests."], "caution": "The crystal's structure or ground state is in some doubt; see the notes after the results.", "values": {"host_band_gap_eV": 5.05, "stable_charges": [3, 2, 1, -3], "further_charges_may_be_stable": true, "transition_levels": [{"charges": "+3/+2", "above_valence_band_eV": 0.51, "below_conduction_band_eV": 4.54}, {"charges": "+2/+1", "above_valence_band_eV": 1.06, "below_conduction_band_eV": 4.0}, {"charges": "+1/-3", "above_valence_band_eV": 1.72, "below_conduction_band_eV": 3.34}], "formation_energy_with_fermi_level_at_valence_band_top_eV": {"+3": null, "+2": null, "+1": 3.56, "0": 5.47, "-1": 7.64, "-2": 8.97, "-3": 10.43}, "formation_energy_with_fermi_level_in_mid_gap_eV": 2.85, "growth_for_these_energies": {"favours_the_defect": "most", "chemical_potentials_from_elements_at_0_K_eV": {"In": -3.03}, "in_equilibrium_with": ["O₂ gas at 1000 K and 1 bar", "solid Nb₂O₅ from the Materials Project"]}, "opposite_growth": {"chemical_potentials_from_elements_at_0_K_eV": {"In": 0.0}, "in_equilibrium_with": ["elemental In"], "adds_to_formation_energy_eV": 3.03}, "unpaired_electrons": {"+3": null, "+2": 1, "+1": 2, "-3": 0}}, "structure": {"cell": {"a": 13.252, "b": 3.89, "c": 6.967, "beta": 107.35}, "sites": [["In", "4i", 0.1942, 0, 0.2986], ["Nb", "4i", 0.0985, 0, 0.7177], ["O", "4i", 0.0502, 0, 0.3695], ["O", "4i", 0.1312, 0, 0.9877], ["O", "4i", 0.2468, 0, 0.6472], ["O", "4i", 0.3731, 0, 0.3051]], "relaxed_in": "r²SCAN", "starting_structure": "a calculated one from the Open Quantum Materials Database"}, "ground_state": {"method": "r²SCAN", "program": "our DFT code", "energy_above_hull_meV_per_atom": 45, "magnetic_order": "none"}, "notes_on_the_results": {"notes": ["Aligned by the mean electrostatic potential, HSE06's valence-band top lies 0.71 eV below r²SCAN's, and its conduction-band bottom 0.40 eV above r²SCAN's, whose gap is 3.94 eV with the supercell's settings. Unless it is said below, a deep level stays put while those edges move, so its depth changes by that edge's shift.", "The level (+1/−3) takes more than one electron at once (negative U), and there the charge 0 lies 0.19 eV higher, −1 lies 0.65 eV higher and −2 lies 0.26 eV higher.", "At a charge of −3, its 6 nearest O (at first 2.08 to 2.36 Å away) move by up to 0.5 Å outwards. At a charge of +1, with two unpaired electrons and 89% of the atoms' spin on two O, one O atom nearby moves 1.7 Å towards the site, and then has 1 O at 1.24 Å. At a charge of +2, with one unpaired electron and 88% of the atoms' spin on three O, one O atom nearby moves 1.9 Å, into the empty site, and then has 2 O at 1.35 to 1.40 Å. At a charge of +3, with two unpaired electrons and 67% of the atoms' spin on three O, one O atom nearby moves 1.9 Å, into the empty site, and then has 2 O at 1.34 to 1.40 Å.", "At a charge of −1 it or the atoms near it can rearrange, but the best such structure that was found misses being stable by 0.65 eV where it comes nearest: one O atom nearby moves 1.3 Å, and then has 1 O at 1.39 Å, while one other O atom moves 0.8 Å.", "Where a closed shell's last filled and first empty orbitals lay close in energy and were at least partly localised, our DFT code relaxed it in r²SCAN both without spin and as a triplet. For the charge of +3, where they lay 0.17 eV apart, the triplet was then relaxed in VASP too, and there it lies 0.22 eV lower than the closed shell, and so takes its place. No state with opposed spins and no net moment was sought.", "With the Fermi level at the valence-band top, Nb on In's site and a distant vacancy of Nb together may cost less, so there this vacancy may turn into such a pair.", "O₂ is taken as no richer than at 1000 K and 1 bar, and all else is at 0 K. With the Fermi level less than 1.58 eV below the conduction-band bottom its energy is below zero, so it would form until it had pushed the Fermi level back.", "The size correction reaches 1.6 eV, so the energy at a charge of −3 is less sure. The level (+3/+2) lies inside r²SCAN's own valence band, and would leave the gap if it moved with that edge to HSE06's. By this method, the last hole at a charge of +3 is bound hardly more deeply, if at all, than one that traps itself in the perfect crystal, which gains 0.64 eV with its self-interaction avoided. So it may belong or pass to the host, and that charge may not be stable. Each charge's spin was chosen at a k-point that splits degenerate levels, and in PBEsol unless another came close there or a triplet was run as above, so a higher one may be the true one. Only the nearest neighbours are listed, so longer bonds may be left out. In such a compound of Nb, HSE06's gap may be too wide as well as too narrow, and the levels' depths err with it. The edges' error also passes into the formation energies of charged states, and of those with a shallow or localised carrier.", "Separate calculations, on this crystal or similar ones, suggest that, at a charge of +3, the vacancy may have a lower structure than this search found. So the values that this is estimated to change most aren't given, and others may be off by some tenths of an eV. The other values and notes are for the structures that were found, which may persist behind a barrier that wasn't calculated.", "At one or more charges, the potentials at the distant atoms, on which the correction for the supercell's size is aligned, disagree among themselves. So that correction is unusually uncertain there, and the values that it's likeliest to spoil aren't given.", "The remaining notes are on the crystal's structure and ground state.", "The crystal lies 45 meV per atom above another structure of this formula, a measured one (COD 1524100) in space group P2/c."], "on_the_method": {"known_error": "This sort of defect wasn't checked systematically, but donors' levels deeper than 0.1 eV were 0.4 eV from measured ones on average, and anion vacancies' 0.6 eV; formation energies were 0.5 eV off for Schottky and Frenkel pairs, nearly all in halides, and a like calculation of neutral oxygen vacancies was 0.8 eV off."}}, "run_times": {"this_property": ["Our DFT code, r²SCAN single point (12 atoms, 72 k-points): 7 s on 4 vCPUs (Intel Xeon).", "Our DFT code, HSE06 single point with band energies (12 atoms, 36 k-points, bands at 5 k-points): 40 s on 16 vCPUs (Intel Xeon).", "Our DFT code, r²SCAN single point with band energies (12 atoms, 135 k-points, bands at 4 k-points): 13 s on 4 vCPUs (Intel Xeon).", "Our DFT code, r²SCAN DFPT Γ-point phonons, permittivity and Born charges with their ground state (12 atoms, 72 k-points, further k-points of its own for the field's response): 22 s on 16 vCPUs (AMD EPYC).", "pydefect, finite-size charge corrections, 70 runs: 1 to 4 s each on 4 vCPUs, summing to 2.8 min.", "Our DFT code, r²SCAN relaxation of a supercell's atoms, to compare its spins, 2 runs (71 atoms, 1 k-point): 5.6 min (7 steps) and 18 min (spin-polarised, 12 steps) on 4 vCPUs (Intel Xeon).", "Its runs, timed or not, include those on the perfect crystal, and any on an element, but not those behind its hull of competing phases."]}}